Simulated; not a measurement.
{"formula": "CaFeP4O12", "space_group": "C2/c", "property": "orbital make-up of the electronic states", "method": {"name": "r²SCAN+U (U = 2.5 eV on Fe), with Löwdin's projections of the states", "program": "our DFT code", "known_error": "In our tests on eleven compounds of Cr to Ni, VASP's U, which acts on other orbitals than our DFT code's, gave the d states 1 to 9 points more of the valence edge, in one made the lowest empty state another band's, and moved the d states' centre up by up to 0.4 eV and the anion's p down by up to 0.6 in the five where those were compared, while another choice of orbitals often changes a share by 10 to 60% of itself."}, "notes": ["Our DFT code projects the states on free atoms' orbitals, made orthogonal by Löwdin's method, and our own script averages over energy, so counts and shares are approximate.", "A shell's centre is the mean energy of the middle 80% of its filled states, over all its element's atoms, and its marks are the means around their 10% and 90% points. Its count includes its share of the bonds, so a formally empty shell has one too.", "Energies are from the valence-band top, and states are counted down to −12 eV. A shell may have gaps between its marks, so its centre is a mean and needn't be a level. Weight in a distant band can pull a mark far out, and the centre too.", "The U lowers the filled states of the shell that it acts on and raises the empty ones, so these figures depend on its size.", "The shares of the highest filled and the lowest empty state are means over any states that are degenerate with them. Those within 0.3 eV can differ, since a flatter band nearby can outweigh that state.", "The rest of the states lies in shells that aren't named, such as most elements' outer s, or in no orbital, as between the atoms. Most metals' empty p shells aren't projected on, so their neighbours' counts and shares take in part of that weight.", "The empty d shell of Ca is projected on for the shares, and not for the counts.", "The d shell of Ca is wide enough to take in part of the neighbours' states, so its weight in the filled states can be too high.", "The remaining notes are on the crystal's structure and ground state.", "In our tests on oxides, the gap in r²SCAN with a U missed measured ones by 0.5 eV on average, and was about as often too wide as too narrow.", "r²SCAN+U can choose the wrong magnetic order, or give one to a crystal that really has none."], "caution": "Some of these results are doubtful; see the notes after them.", "structure": {"cell": {"a": 12.355, "b": 8.741, "c": 9.964, "beta": 119.43}, "sites": [["Ca", "4e", 0, 0.549, 0.25], ["Fe", "4c", 0.25, 0.25, 0], ["P", "8f", 0.0043, 0.2208, 0.472], ["P", "8f", 0.1912, 0.0021, 0.6982], ["O", "8f", 0.0402, 0.3595, 0.4198], ["O", "8f", 0.0522, 0.2392, 0.9252], ["O", "8f", 0.0871, 0.1198, 0.1756], ["O", "8f", 0.1233, 0.1119, 0.5523], ["O", "8f", 0.2098, 0.4214, 0.8209], ["O", "8f", 0.2294, 0.0854, 0.8438]], "relaxed_in": "r²SCAN+U (U = 2.5 eV on Fe)", "starting_structure": "a calculated one from the Materials Project"}, "values": {"filled_shells": {"Fe 3d": {"electrons_per_atom": 6.2, "centre_eV": -3.09, "lower_mark_eV": -6.1, "upper_mark_eV": -0.2}, "P 3p": {"electrons_per_atom": 1.1, "centre_eV": -7.36, "lower_mark_eV": -11.4, "upper_mark_eV": -3.6}, "O 2p": {"electrons_per_atom": 5.0, "centre_eV": -4.73, "lower_mark_eV": -8.5, "upper_mark_eV": -2.5}}, "shares_within_0.3_eV_of_the_valence_band_top_percent": {"Fe 3d": 93, "O 2p": 5, "the rest": 1}, "shares_within_0.3_eV_of_the_conduction_band_bottom_percent": {"Fe 3d": 94, "O 2p": 2, "P 3p": 2, "the rest": 2}, "shares_of_the_highest_filled_state_percent": {"Fe 3d": 93, "O 2p": 5, "the rest": 1}, "shares_of_the_lowest_empty_state_percent": {"Fe 3d": 94, "O 2p": 2, "P 3p": 2, "the rest": 2}}, "ground_state": {"method": "r²SCAN+U", "program": "our DFT code", "energy_above_hull_meV_per_atom": 0, "magnetic_order": "antiferromagnetic"}, "notes_on_the_results": {"notes": ["What a shell has below the lowest energy that is counted, as in the 2s bands of N, O and F, is left out, so its count can be short. That limit may run through a band here, so the marks and centres of P 3p may depend on it.", "The remaining notes are on the crystal's structure and ground state.", "The electrons with a U may settle in several states, and this is the lowest that a search found in this cell."]}, "run_times": {"this_property": ["Our DFT code, r²SCAN+U single point with density of states, 2 runs (36 atoms, 4×4×4 k-mesh, 9×9×9 k-mesh for the density of states, spin-polarised): 7.3 to 7.8 min each on 16 vCPUs (AMD EPYC).", "Of these, the runs added for the analysis of the shells (methods run: r²SCAN+U) used 1.9 vCPU-hours.", "Of these, the runs added for the analysis of the band edges (methods run: r²SCAN+U) used 2.1 vCPU-hours.", "A calculation may also rest on runs that weren't added for it."]}}